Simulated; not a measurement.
{"material": "amorphous C₈₆H₁₄ at 2.165 g/cm³", "nominal_atomic_percent": {"C": 86.0, "H": 14.0}, "how_its_cells_were_made": "Learned potentials (NEPs) cooled 6 melts of about 114 atoms (starting temperature 4000 K) at 35 to 560 K/ps, at the stated density. Of several coolings of each, the amorphous one of lowest energy was annealed by the learned potential PET-MAD. The amorphous ones were 4 from NEP89. VASP, in r²SCAN+rVV10 without spin, then relaxed each glass's atoms at 0 K. Springs hindered gas molecules from forming while it was hot. The density is an input. So fast a quench leaves far more dangling bonds than a real film has, and the composition may really crystallise or unmix.", "cell": "Number 3 of 4. One cell's values scatter about the glass's.", "atoms_in_the_cell": {"C": 98, "H": 16}, "structure": {"method": "A learned potential's quench, last relaxed in r²SCAN+rVV10 by our DFT code.", "cubic_cell_side_angstrom": 9.709, "positions_angstrom": {"C": [[7.76, 0.58, 0.83], [6.53, 1.57, 8.66], [3.68, 3.34, 3.16], [8.51, 3.06, 5.17], [4.28, 5.87, 2.64], [8.35, 0.87, 6.46], [7.63, 3.07, 0.44], [2.54, 9.47, 3.72], [9.43, 5.91, 4.93], [3.73, 9.14, 4.33], [1.18, 9.43, 4.33], [7.73, 4.2, 4.6], [2.4, 2.46, 7.42], [6.13, 3.15, 3.16], [7.48, 7.86, 1.18], [0.84, 1.25, 1.03], [5.59, 3.18, 5.51], [9.43, 6.06, 7.36], [4.53, 1.37, 7.43], [9.27, 4.72, 1.34], [1.22, 4.33, 6.16], [6.54, 6.2, 9.53], [3.84, 6.95, 1.9], [6.88, 0.42, 9.41], [2.2, 6.8, 6.9], [9.52, 2.12, 1.71], [4.66, 1.12, 2.75], [1.22, 0.34, 1.95], [2.27, 7.66, 5.77], [0.9, 3.64, 3.74], [3.67, 2.26, 6.76], [6.86, 6.67, 6.55], [4.57, 6.36, 6.74], [0.39, 3.49, 1.35], [8.87, 7.68, 3.51], [3.61, 8.09, 5.33], [4.07, 0.28, 8.23], [2.54, 0.13, 2.38], [9.55, 2.71, 4.13], [5.88, 1.63, 7.37], [8.5, 8.3, 6.94], [0.83, 8.25, 8.32], [4.19, 3.03, 5.68], [2.69, 0.23, 8.49], [4.89, 8.91, 8.66], [1.76, 5.9, 1.22], [4.93, 2.54, 2.88], [0.98, 3.28, 9.68], [7.54, 6.62, 1.89], [9.35, 0.67, 7.38], [6.09, 5.39, 8.53], [4.19, 7.91, 9.31], [7.83, 2.18, 6.01], [1.09, 8.08, 4.99], [8.35, 5.43, 4.16], [3.34, 6.13, 7.32], [2.2, 4.88, 2.09], [7.13, 5.57, 0.98], [4.91, 0.15, 3.87], [0.56, 5.56, 8.71], [2.7, 6.91, 1.03], [0.22, 0.19, 3.16], [0.19, 5.27, 6.17], [5.88, 5.97, 7.22], [8.22, 6.96, 7.01], [6.35, 3.78, 4.38], [6.67, 2.86, 9.17], [8.06, 6.55, 3.17], [0.06, 7.27, 4.57], [6.28, 8.85, 9.06], [6.66, 8.99, 5.41], [4.71, 7.38, 5.79], [7.89, 4.41, 0.93], [4.5, 3.78, 9.44], [9.58, 8.98, 7.63], [1.28, 3.86, 2.46], [3.66, 0.77, 1.85], [7.74, 9.3, 6.22], [1.05, 4.15, 8.58], [2.08, 1.52, 8.45], [6.45, 2.43, 6.36], [3.48, 4.74, 2.63], [3.12, 3.17, 4.62], [6.8, 7.68, 9.67], [6.08, 0.19, 4.56], [8.05, 9.08, 1.64], [1.34, 1.94, 9.57], [2.01, 8.75, 8.94], [1.88, 4.12, 4.81], [6.18, 7.54, 5.48], [0.98, 6.78, 7.84], [8.89, 8.89, 2.78], [9.46, 1.67, 3.17], [0.37, 5.83, 0.53], [8.23, 1.91, 1.02], [5.71, 3.99, 8.92], [1.59, 3.66, 7.36], [2.87, 7.86, 9.64]], "H": [[2.93, 2.78, 2.59], [4.23, 2.8, 0.1], [2.7, 2.16, 4.59], [5.23, 5.91, 3.16], [1.15, 0.48, 5.13], [3.26, 5.47, 8.17], [7.01, 2.89, 2.59], [9.28, 5.11, 2.34], [3.55, 1.32, 0.93], [2.22, 5.12, 4.52], [6.38, 7.13, 4.49], [4.44, 7.85, 1.9], [3.77, 4.56, 9.57], [0.09, 1.5, 7.88], [9.59, 6.79, 0.66], [4.76, 7.1, 9.71]]}}, "density": {"method": "It's an input.", "g_per_cm3": 2.17}, "pressure": {"method": "The static pressure at that density, in r²SCAN+rVV10 by our DFT code.", "known_error": "It was within 1.5 GPa of VASP's in 19 films. It depends on the quench, and isn't a prediction of a deposited film's stress.", "gpa": 1.1}, "thermal_conductivity": {"method": "Calculated by the harmonic theory of Allen and Feldman, in r²SCAN+rVV10 without spin, by our plane-wave PAW DFT code. That relaxed the cell's atoms again at its volume, to 0.003 eV/Å, and found its force constants by perturbation theory, at 500 eV and the k-point (¼, ¼, ¼). They were interpolated to 4×4×4 wavevectors. The long-ranged forces of the Born charges are left out in this cell, where the filled and empty levels at that k-point, which may be a defect's, lie within 0.5 eV, and the levels there are smeared by 0.05 eV. A mode's diffusivity sums its couplings to the others by the heat flux, and we gave that sum's delta function a Gaussian's standard deviation of 2.6 meV, which is four spacings of the lower half of the modes. The modes have Bose–Einstein statistics, and the structure is frozen at every temperature. Anharmonicity, the long free paths of sound waves, any electrons' heat and a film's interfaces are left out.", "known_error": "It failed its check, and can read far too low. For 17 films of silicon nitride, silicon and carbon at room temperature, it gave a median 0.7 of the measured value, and 0.4 to 1.0 for eight in ten. It told them apart no better than one constant does. Hydrogenated silicon came out at a third of the measured value, and a bulk diamond-like carbon at under a tenth. Three carbon films read 0.8 to 1.5 at room temperature, and 0.4 to 0.9 at 100 K.", "cautions": ["Some of these results are doubtful; see the notes after them."], "at_300_k_w_per_m_k": 1.65, "along_x_y_and_z_at_300_k_w_per_m_k": [1.71, 1.81, 1.41], "by_temperature_w_per_m_k": {"100 K": 0.421, "150 K": 0.75, "200 K": 1.08, "250 K": 1.38, "300 K": 1.65, "400 K": 2.05, "500 K": 2.32, "600 K": 2.51}, "notes_on_the_results": {"cautions": ["In this cell, halving or doubling the Gaussian changes the value at 100 K by 16%."]}}, "notes_on_the_results": {"remarks": ["2 of the 6 melts ended with crystallites or stacked layers, and are left out."]}, "run_times": ["r²SCAN+rVV10 relaxation, perturbation theory and Allen–Feldman sums in our DFT code (114 atoms): 420 s on 16 vCPUs (AMD EPYC)."]}